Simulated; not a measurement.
{"material": "amorphous Cu₄₄Zr₂₉Ni₁₆B₁₁", "nominal_atomic_percent": {"B": 11.0, "Cu": 44.0, "Ni": 16.0, "Zr": 29.0}, "how_its_cells_were_made": "The learned potential PET-MAD-S 1.6 cooled 6 melts of about 100 atoms (starting temperature 3400 to 3700 K) at 92 to 100 K/ps, with its pressure corrected to DFT's, to 45% of their starting temperature, and then to 300 K in a few ps. VASP, in r²SCAN at one k-point, without spin, then relaxed each glass's atoms and volume at 0 K. So fast a quench leaves more disorder than a real glass has, and the composition may really crystallise or unmix.", "cell": "Number 2 of 6. One cell's values scatter about the glass's.", "atoms_in_the_cell": {"B": 11, "Cu": 45, "Ni": 16, "Zr": 30}, "structure": {"method": "A learned potential's quench, relaxed in r²SCAN by VASP.", "cubic_cell_side_angstrom": 11.276, "positions_angstrom": {"B": [[7.66, 1.18, 7.82], [10.7, 10.81, 7.44], [8.57, 3.85, 5.82], [6.57, 6.77, 9.42], [0.32, 0.03, 5.88], [9.27, 0.91, 3.29], [6.14, 2.25, 1.14], [6.77, 3.36, 11.14], [0.81, 3.14, 3.36], [6.69, 10.17, 4.73], [8.71, 5.48, 5.24]], "Cu": [[3.34, 11.13, 8.37], [7.04, 0.31, 0.36], [5.35, 8.94, 6.08], [0.52, 2.08, 5.11], [0.23, 8.85, 2.0], [1.54, 10.77, 1.86], [2.29, 1.94, 9.31], [2.61, 5.9, 0.25], [6.68, 11.09, 9.14], [2.52, 0.74, 6.09], [4.94, 6.34, 7.85], [10.42, 9.48, 5.8], [4.57, 6.5, 5.41], [2.39, 4.02, 2.13], [0.04, 1.58, 7.4], [8.33, 8.09, 2.18], [2.7, 5.67, 6.95], [5.27, 8.49, 1.28], [3.94, 2.11, 7.46], [1.29, 6.76, 2.13], [10.21, 6.8, 1.51], [0.76, 0.09, 9.13], [4.65, 10.8, 4.3], [10.03, 5.46, 8.59], [1.77, 6.72, 4.9], [8.58, 5.73, 3.03], [4.89, 4.18, 6.58], [4.68, 2.15, 5.07], [1.16, 5.11, 8.78], [1.89, 3.74, 10.89], [8.58, 4.16, 9.94], [3.1, 8.14, 6.75], [3.14, 2.09, 0.75], [1.86, 9.13, 9.18], [0.44, 5.12, 3.66], [2.79, 6.91, 9.25], [1.82, 3.23, 7.24], [0.31, 9.9, 11.01], [6.78, 9.87, 2.56], [2.65, 11.19, 10.79], [3.35, 9.35, 2.72], [8.79, 7.44, 9.07], [4.97, 6.77, 10.8], [8.86, 2.93, 7.74], [6.32, 6.52, 2.39]], "Ni": [[4.94, 10.33, 10.64], [7.65, 2.05, 9.74], [5.2, 8.41, 3.79], [1.31, 10.05, 7.12], [4.73, 2.74, 2.7], [7.08, 2.58, 5.91], [6.85, 7.79, 7.61], [9.56, 8.52, 11.23], [11.09, 1.57, 2.67], [10.58, 9.19, 8.81], [6.21, 2.76, 8.03], [6.15, 4.71, 9.73], [7.12, 3.88, 1.99], [9.33, 7.08, 6.58], [8.62, 10.18, 4.18], [11.07, 10.86, 3.87]], "Zr": [[10.9, 3.08, 9.52], [6.32, 4.48, 4.33], [9.24, 0.98, 5.79], [7.21, 8.96, 10.68], [6.92, 1.23, 3.44], [9.41, 3.32, 3.7], [2.55, 1.37, 3.43], [0.55, 7.46, 7.25], [3.76, 6.57, 2.83], [4.65, 0.07, 1.55], [4.71, 8.81, 8.79], [7.49, 5.32, 7.44], [7.42, 7.69, 4.85], [9.39, 0.2, 9.6], [7.87, 5.93, 0.3], [2.77, 8.58, 0.33], [1.8, 9.54, 4.7], [5.05, 1.71, 10.1], [5.72, 0.24, 6.64], [10.85, 4.49, 6.29], [11.14, 4.35, 1.18], [8.82, 2.24, 0.87], [9.46, 10.53, 1.62], [2.71, 4.11, 4.79], [0.52, 1.37, 0.38], [3.75, 4.36, 9.08], [0.1, 7.03, 10.36], [10.46, 7.41, 4.18], [4.8, 4.33, 0.8], [8.3, 9.71, 7.35]]}}, "density": {"method": "The volume that VASP's r²SCAN gave after the learned potential's quench.", "known_error": "Against 31 measured amorphous metals it was 3% high on average, and its root-mean-square error in a change was 9%.", "g_per_cm3": 7.71}, "resistivity": {"method": "Calculated by the Kubo–Greenwood formula, in r²SCAN without spin, by our plane-wave PAW DFT code, at 500 eV on a shifted 3×3×3 mesh. The formula's delta function is broadened to a half-width of 0.1 eV at 1/e of its height. The conductivity is averaged over the axes. The structure is VASP's relaxed one, with no thermal motion, so the temperature enters only by the Fermi function. Spin–orbit coupling, localisation beyond the cell, and a real sample's impurities, voids and surfaces are left out.", "known_error": "It narrowly missed our bar on 93 measured amorphous metals with under 40% of Mn, Fe and Co. It was about 10% low on average, and the root-mean-square error of the logarithm was 26% (32% among films), against 53% for one constant. By a split made afterwards, the 71 that are based on transition metals give 21% against 28%, with 83% of clearly different pairs in the right order, where our bar is 85%. All ten that measure over 300 µΩ cm came out at 0.4 to 0.7 of that. Only one of the 93 held nitrogen, and none was a boride or phosphide of an early transition metal.", "cautions": ["Some of these results are doubtful; see the notes after them."], "at_300_k_microohm_cm": 202.0, "at_other_broadenings_microohm_cm": {"0.05 eV": 216.0, "0.2 eV": 187.0, "0.4 eV": 175.0}, "notes_on_the_results": {"cautions": ["In this cell, the program found no broadening at which the conductivity is level at 300 K.", "The ten checked alloys that were calculated at over 200 µΩ cm came out at 0.5 to 1.4 of their measured values, and mostly too low."]}}, "density_of_states": {"method": "Our sums over the same levels, in r²SCAN without spin, by our plane-wave PAW DFT code, each broadened by exp(−x²/s²) with s = 0.15 eV, and counting both spins.", "known_error": "It wasn't checked against measurements. A measured Sommerfeld coefficient is larger than the bare one, by the electrons' coupling to vibrations and spins.", "at_the_fermi_level_per_ev_and_atom": 0.54}, "run_times": ["r²SCAN ground state and Kubo–Greenwood sums in our DFT code (102 atoms): 240 s on 16 vCPUs (AMD EPYC)."]}